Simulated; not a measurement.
{"formula": "Ba2Au7Ge", "space_group": "P-4m2", "property": "electric field gradients and quadrupole couplings", "method": {"name": "r²SCAN", "program": "dft", "known_error": "These runs use's own PAW data, which differ from the ground state's."}, "notes": ["The gradients are for atoms at rest. Vzz is the tensor's principal value of largest size. A coupling is the size of eQVzz/h, for the isotope's tabulated quadrupole moment Q (Stone, IAEA, INDC(NDS)-0833, 2021). A site's number counts its element's sites in the structure's order.", "Spin–orbit coupling is left out, which can move the gradients at and beside Au. In our tests it moved some heavy elements' by next to nothing, and Bi's in Bi₂Se₃ by over half."], "caution": "Some of these results are doubtful; see the notes after them.", "structure": {"cell": {"a": 4.841, "c": 10.424}, "sites": [["Ba", "2g", 0, 0.5, 0.243], ["Au", "1a", 0, 0, 0], ["Au", "1b", 0.5, 0.5, 0], ["Au", "1c", 0.5, 0.5, 0.5], ["Au", "2g", 0, 0.5, 0.6061], ["Au", "2g", 0, 0.5, 0.8664], ["Ge", "1d", 0, 0, 0.5]], "relaxed_in": "r²SCAN", "starting_structure": "a guess, made by putting other elements into a known structure and scaling its cell"}, "values": {"sites": {"Ba": {"Vzz_1e21_V_per_m2": 1.93, "asymmetry": 0.27, "isotope": "137Ba", "quadrupole_coupling_size_MHz": 11.0, "highest_NQR_line_MHz": 5.57}, "Au1": {"Vzz_1e21_V_per_m2": 10.5, "asymmetry": 0.0, "Vzz_axis": "along c", "isotope": "197Au", "quadrupole_coupling_size_MHz": 139, "highest_NQR_line_MHz": 69.4}, "Au2": {"Vzz_1e21_V_per_m2": 12.1, "asymmetry": 0.0, "Vzz_axis": "along c", "isotope": "197Au", "quadrupole_coupling_size_MHz": 160, "highest_NQR_line_MHz": 79.9}, "Au3": {"Vzz_1e21_V_per_m2": 19.0, "asymmetry": 0.0, "Vzz_axis": "along c", "isotope": "197Au", "quadrupole_coupling_size_MHz": 251, "highest_NQR_line_MHz": 125}, "Au4": {"Vzz_1e21_V_per_m2": 4.84, "asymmetry": 0.26, "Vzz_axis": "at right angles to c", "isotope": "197Au", "quadrupole_coupling_size_MHz": 64.0, "highest_NQR_line_MHz": 32.4}, "Au5": {"Vzz_1e21_V_per_m2": -9.99, "asymmetry": 0.34, "Vzz_axis": "along c (towards a neighbouring Au)", "isotope": "197Au", "quadrupole_coupling_size_MHz": 132, "highest_NQR_line_MHz": 67.3}, "Ge": {"Vzz_1e21_V_per_m2": -4.38, "asymmetry": 0.0, "isotope": "73Ge", "quadrupole_coupling_size_MHz": 20.7, "highest_NQR_line_MHz": 3.46}}}, "ground_state": {"method": "r²SCAN", "program": "dft", "energy_above_hull_meV_per_atom": 69, "magnetic_order": "none"}, "notes_on_the_results": {"notes": ["By Löwdin's projections in the DFT code, Au1's d orbitals hold 9.78 electrons, and dxy + dx²−y² − (dxz + dyz)/2 − dz² is 0.00, with z along the axis of Vzz; Au2's d orbitals hold 9.78 electrons, and dxy + dx²−y² − (dxz + dyz)/2 − dz² is +0.01, with z along the axis of Vzz; Au3's d orbitals hold 9.75 electrons, and dxy + dx²−y² − (dxz + dyz)/2 − dz² is −0.02, with z along the axis of Vzz. These counts move charge from anions to cations, so they compare only between sites with like neighbours, and to about 0.03 electron. A positive imbalance makes Vzz more positive, but uneven p orbitals, which aren't counted, often outweigh it.", "The gradient at Au1, Au2, Au3, Au4 and Au5 is less sure than the known error says. Those of linear gold(I) were 11 to 38% too small, and those of square-planar gold(III) up to 1.9 mm/s off, most of all where the measured one is near zero.", "At Ba and Ge, a coarser mesh of k-points may change the gradient by up to a quarter, or by 0.04 × 10²¹ V/m² where it is small.", "The remaining notes are on the crystal's structure and ground state.", "The crystal's relaxation moved far from the starting structure."]}, "run_times": {"this_property": ["r²SCAN single point with electric field gradients (10 atoms, 1,620 k-points): 97 s on 4 vCPUs (Intel Xeon).", "r²SCAN single point with electric field gradients on a coarser k-mesh as a check (10 atoms, 768 k-points): 2.0 min on 4 vCPUs (Intel Xeon).", "r²SCAN single point (10 atoms, 384 k-points): 30 s on 4 vCPUs (AMD EPYC).", "Together these used 16 vCPU-minutes."]}}